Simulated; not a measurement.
{"material": "amorphous B₀.₆Sc₀.₄O₁.₅ on GaN", "family": "amorphous insulators on GaN and silicon carbide", "design": {"channel": "GaN", "host": "B", "guest": "Sc", "share": 0.4, "nitrogen": 0}, "what": "one periodic stack of amorphous B₀.₆Sc₀.₄O₁.₅ and GaN(0001), with two interfaces", "formula": "Ga120Sc20B30H18N120O84", "method": "Quenched from the melt with the learned potential PET-MAD, and partly relaxed in r²SCAN with the channel's inner planes held. The barriers use this stack's line-up, HSE06 edges for the channel, and dielectric-dependent PBE0 edges for the vibrating glass. The channel is two mirrored halves, whose backs are capped with hydrogen and face each other across a gap.", "check_against_measurements": {"summary": "Barriers for holes were compared with 18 photoemission values from three groups, mostly of simple oxides on GaN. A change of insulator within one group's values was 0.63 eV off, against 1.03 eV for predicting no change, but among the metal oxides alone it was hardly better than predicting no change. Barriers for electrons failed the same check (1.6 eV off, no better than no change), and oxynitrides, the interface's own dipole and the other properties are unchecked.", "properties": {"barrier for holes": {"bar": "missed, with an error in a change of 0.63 eV, where 0.5 was allowed and predicting no change gives 1.03", "least_change_taken_as_resolved": "0.65 eV"}}, "failed": {"barrier for electrons": "an error in a change of 1.63 eV, against a bar of 0.50 and 1.60 for predicting no change"}}, "known_limit": "Against 12 measured cases on GaN and SiC, ten of this method's conduction edges were within about 0.8 eV, as often high as low. MgO's was about 3 eV too low, and that of an oxide of Al and Ti 1.5 eV too high. So a change in the barrier for electrons between insulators was no better than predicting none.", "caveats": ["By our own rule, a cell is partly crystallised if its cations' strongest Bragg peak is over half a perfect crystal's. Glassy ones have 0.15 to 0.4 of it, and some lie between.", "The hybrid's gaps of these glasses can miss those of real films by about 2 eV either way. Silica's is 9.9 eV against a measured 8.9 (Afanas'ev and Stesmans, 2000), and MgO's barriers on GaN are 2.3 eV for holes and 0.1 for electrons, against a measured 1.2 and 2.8 (Supardan and colleagues, 2019)."], "quench_ps": 13.8, "partly_crystallised": false, "strongest_bragg_peak_of_the_cations": 0.206, "barriers_ev": {"electrons": 3.374, "holes": 1.225}, "r2scan_gap_at_one_k_point_ev": 1.526, "largest_force_left_ev_angstrom": 0.173, "structure_from_learned_potential": {"lattice_angstrom": [[9.567, 5.524, 0.0], [-9.567, 5.524, 0.0], [0.0, 0.0, 46.632]], "sites_fractional": [["Ga", 0.0009, 0.5039, 0.6017], ["Ga", 0.1636, 0.8352, 0.6021], ["Ga", 0.9993, 0.998, 0.6001], ["Ga", 0.1655, 0.3313, 0.6028], ["Ga", 0.3272, 0.6672, 0.6028], ["Ga", 0.327, 0.1594, 0.5974], ["Ga", 0.4949, 0.4932, 0.6002], ["Ga", 0.6648, 0.8293, 0.6008], ["Ga", 0.499, 0.9989, 0.6006], ["Ga", 0.6708, 0.3319, 0.6013], ["Ga", 0.8294, 0.6635, 0.6007], ["Ga", 0.8316, 0.1627, 0.6017], ["N", 0.1651, 0.6702, 0.5877], ["N", 0.3315, 0.9949, 0.5866], ["N", 0.1621, 0.1674, 0.5864], ["N", 0.3291, 0.5004, 0.5889], ["N", 0.4972, 0.8294, 0.5888], ["N", 0.4996, 0.3275, 0.5878], ["N", 0.6615, 0.6614, 0.5872], ["N", 0.8321, 0.9966, 0.5875], ["N", 0.6664, 0.1634, 0.5873], ["N", 0.8341, 0.4995, 0.5872], ["N", 0.9971, 0.8301, 0.5876], ["N", 0.9993, 0.3336, 0.5898], ["Ga", 0.1666, 0.6675, 0.546], ["Ga", 0.333, 0.9984, 0.5452], ["Ga", 0.1654, 0.1672, 0.5451], ["Ga", 0.3324, 0.5003, 0.5464], ["Ga", 0.4993, 0.8323, 0.5463], ["Ga", 0.5009, 0.3329, 0.5456], ["Ga", 0.6663, 0.6662, 0.5456], ["Ga", 0.8333, 0.9997, 0.5457], ["Ga", 0.6667, 0.1663, 0.5458], ["Ga", 0.8338, 0.5, 0.5457], ["Ga", 1.0, 0.8326, 0.5458], ["Ga", 0.0001, 0.3335, 0.5467], ["N", 0.0, 0.5, 0.5323], ["N", 0.1667, 0.8333, 0.5323], ["N", 0.0, 0.0, 0.5323], ["N", 0.1667, 0.3333, 0.5323], ["N", 0.3333, 0.6667, 0.5323], ["N", 0.3333, 0.1667, 0.5323], ["N", 0.5, 0.5, 0.5323], ["N", 0.6667, 0.8333, 0.5323], ["N", 0.5, 0.0, 0.5323], ["N", 0.6667, 0.3333, 0.5323], ["N", 0.8333, 0.6667, 0.5323], ["N", 0.8333, 0.1667, 0.5323], ["Ga", 0.0, 0.5, 0.4903], ["Ga", 0.1667, 0.8333, 0.4903], ["Ga", 0.0, 0.0, 0.4903], ["Ga", 0.1667, 0.3333, 0.4903], ["Ga", 0.3333, 0.6667, 0.4903], ["Ga", 0.3333, 0.1667, 0.4903], ["Ga", 0.5, 0.5, 0.4903], ["Ga", 0.6667, 0.8333, 0.4903], ["Ga", 0.5, 0.0, 0.4903], ["Ga", 0.6667, 0.3333, 0.4903], ["Ga", 0.8333, 0.6667, 0.4903], ["Ga", 0.8333, 0.1667, 0.4903], ["N", 0.1667, 0.6667, 0.4766], ["N", 0.3333, 1.0, 0.4766], ["N", 0.1667, 0.1667, 0.4766], ["N", 0.3333, 0.5, 0.4766], ["N", 0.5, 0.8333, 0.4766], ["N", 0.5, 0.3333, 0.4766], ["N", 0.6667, 0.6667, 0.4766], ["N", 0.8333, 1.0, 0.4766], ["N", 0.6667, 0.1667, 0.4766], ["N", 0.8333, 0.5, 0.4766], ["N", 0.0, 0.8333, 0.4766], ["N", 1.0, 0.3333, 0.4766], ["Ga", 0.1667, 0.6667, 0.4346], ["Ga", 0.3333, 1.0, 0.4346], ["Ga", 0.1667, 0.1667, 0.4346], ["Ga", 0.3333, 0.5, 0.4346], ["Ga", 0.5, 0.8333, 0.4346], ["Ga", 0.5, 0.3333, 0.4346], ["Ga", 0.6667, 0.6667, 0.4346], ["Ga", 0.8333, 1.0, 0.4346], ["Ga", 0.6667, 0.1667, 0.4346], ["Ga", 0.8333, 0.5, 0.4346], ["Ga", 0.0, 0.8333, 0.4346], ["Ga", 1.0, 0.3333, 0.4346], ["N", 0.0, 0.5, 0.4209], ["N", 0.1667, 0.8333, 0.4209], ["N", 0.0, 0.0, 0.4209], ["N", 0.1667, 0.3333, 0.4209], ["N", 0.3333, 0.6667, 0.4209], ["N", 0.3333, 0.1667, 0.4209], ["N", 0.5, 0.5, 0.4209], ["N", 0.6667, 0.8333, 0.4209], ["N", 0.5, 0.0, 0.4209], ["N", 0.6667, 0.3333, 0.4209], ["N", 0.8333, 0.6667, 0.4209], ["N", 0.8333, 0.1667, 0.4209], ["Ga", 0.0, 0.5, 0.3789], ["Ga", 0.1667, 0.8333, 0.3789], ["Ga", 0.0, 0.0, 0.3789], ["Ga", 0.1667, 0.3333, 0.3789], ["Ga", 0.3333, 0.6667, 0.3789], ["Ga", 0.3333, 0.1667, 0.3789], ["Ga", 0.5, 0.5, 0.3789], ["Ga", 0.6667, 0.8333, 0.3789], ["Ga", 0.5, 0.0, 0.3789], ["Ga", 0.6667, 0.3333, 0.3789], ["Ga", 0.8333, 0.6667, 0.3789], ["Ga", 0.8333, 0.1667, 0.3789], ["N", 0.1667, 0.6667, 0.3652], ["N", 0.3333, 1.0, 0.3652], ["N", 0.1667, 0.1667, 0.3652], ["N", 0.3333, 0.5, 0.3652], ["N", 0.5, 0.8333, 0.3652], ["N", 0.5, 0.3333, 0.3652], ["N", 0.6667, 0.6667, 0.3652], ["N", 0.8333, 1.0, 0.3652], ["N", 0.6667, 0.1667, 0.3652], ["N", 0.8333, 0.5, 0.3652], ["N", 0.0, 0.8333, 0.3652], ["N", 1.0, 0.3333, 0.3652], ["H", 0.3333, 1.0, 0.3433], ["H", 0.1667, 0.1667, 0.3433], ["H", 0.3333, 0.5, 0.3433], ["H", 0.5, 0.8333, 0.3433], ["H", 0.6667, 0.6667, 0.3433], ["H", 0.6667, 0.1667, 0.3433], ["H", 0.8333, 0.5, 0.3433], ["H", 0.0, 0.8333, 0.3433], ["H", 1.0, 0.3333, 0.3433], ["Ga", 0.004, 0.5067, 0.9991], ["Ga", 0.1666, 0.8393, 0.9978], ["Ga", 0.9985, 0.9938, 0.001], ["Ga", 0.1737, 0.3347, 0.0001], ["Ga", 0.3322, 0.6631, 0.0007], ["Ga", 0.3368, 0.1725, 0.9971], ["Ga", 0.501, 0.4991, 0.0023], ["Ga", 0.6626, 0.8319, 0.0002], ["Ga", 0.4964, 0.0044, 0.9979], ["Ga", 0.6729, 0.3338, 0.0019], ["Ga", 0.8272, 0.6582, 0.0013], ["Ga", 0.8361, 0.1637, 0.9997], ["N", 0.1702, 0.6747, 0.0132], ["N", 0.3314, 0.0047, 0.0127], ["N", 0.1659, 0.1643, 0.0126], ["N", 0.3347, 0.499, 0.0157], ["N", 0.4974, 0.8362, 0.0123], ["N", 0.5033, 0.3317, 0.014], ["N", 0.6651, 0.6682, 0.0145], ["N", 0.8329, 0.9956, 0.0139], ["N", 0.6686, 0.1642, 0.0136], ["N", 0.8373, 0.4994, 0.0154], ["N", 0.9961, 0.8261, 0.0134], ["N", 0.0045, 0.336, 0.0117], ["Ga", 0.167, 0.6684, 0.0551], ["Ga", 0.3331, 0.0008, 0.0548], ["Ga", 0.1674, 0.1667, 0.0552], ["Ga", 0.3334, 0.5, 0.0565], ["Ga", 0.4995, 0.8342, 0.055], ["Ga", 0.5, 0.3322, 0.0557], ["Ga", 0.6666, 0.6672, 0.0561], ["Ga", 0.8332, 0.9993, 0.0557], ["Ga", 0.6666, 0.1658, 0.0554], ["Ga", 0.8342, 0.4999, 0.0563], ["Ga", 0.0001, 0.8319, 0.0555], ["Ga", 0.0007, 0.3342, 0.0548], ["N", 0.0, 0.5, 0.0694], ["N", 0.1667, 0.8333, 0.0694], ["N", 0.0, 0.0, 0.0694], ["N", 0.1667, 0.3333, 0.0694], ["N", 0.3333, 0.6667, 0.0694], ["N", 0.3333, 0.1667, 0.0694], ["N", 0.5, 0.5, 0.0694], ["N", 0.6667, 0.8333, 0.0694], ["N", 0.5, 0.0, 0.0694], ["N", 0.6667, 0.3333, 0.0694], ["N", 0.8333, 0.6667, 0.0694], ["N", 0.8333, 0.1667, 0.0694], ["Ga", 0.0, 0.5, 0.1114], ["Ga", 0.1667, 0.8333, 0.1114], ["Ga", 0.0, 0.0, 0.1114], ["Ga", 0.1667, 0.3333, 0.1114], ["Ga", 0.3333, 0.6667, 0.1114], ["Ga", 0.3333, 0.1667, 0.1114], ["Ga", 0.5, 0.5, 0.1114], ["Ga", 0.6667, 0.8333, 0.1114], ["Ga", 0.5, 0.0, 0.1114], ["Ga", 0.6667, 0.3333, 0.1114], ["Ga", 0.8333, 0.6667, 0.1114], ["Ga", 0.8333, 0.1667, 0.1114], ["N", 0.1667, 0.6667, 0.1251], ["N", 0.3333, 1.0, 0.1251], ["N", 0.1667, 0.1667, 0.1251], ["N", 0.3333, 0.5, 0.1251], ["N", 0.5, 0.8333, 0.1251], ["N", 0.5, 0.3333, 0.1251], ["N", 0.6667, 0.6667, 0.1251], ["N", 0.8333, 1.0, 0.1251], ["N", 0.6667, 0.1667, 0.1251], ["N", 0.8333, 0.5, 0.1251], ["N", 0.0, 0.8333, 0.1251], ["N", 1.0, 0.3333, 0.1251], ["Ga", 0.1667, 0.6667, 0.1671], ["Ga", 0.3333, 1.0, 0.1671], ["Ga", 0.1667, 0.1667, 0.1671], ["Ga", 0.3333, 0.5, 0.1671], ["Ga", 0.5, 0.8333, 0.1671], ["Ga", 0.5, 0.3333, 0.1671], ["Ga", 0.6667, 0.6667, 0.1671], ["Ga", 0.8333, 1.0, 0.1671], ["Ga", 0.6667, 0.1667, 0.1671], ["Ga", 0.8333, 0.5, 0.1671], ["Ga", 0.0, 0.8333, 0.1671], ["Ga", 1.0, 0.3333, 0.1671], ["N", 0.0, 0.5, 0.1808], ["N", 0.1667, 0.8333, 0.1808], ["N", 0.0, 0.0, 0.1808], ["N", 0.1667, 0.3333, 0.1808], ["N", 0.3333, 0.6667, 0.1808], ["N", 0.3333, 0.1667, 0.1808], ["N", 0.5, 0.5, 0.1808], ["N", 0.6667, 0.8333, 0.1808], ["N", 0.5, 0.0, 0.1808], ["N", 0.6667, 0.3333, 0.1808], ["N", 0.8333, 0.6667, 0.1808], ["N", 0.8333, 0.1667, 0.1808], ["Ga", 0.0, 0.5, 0.2228], ["Ga", 0.1667, 0.8333, 0.2228], ["Ga", 0.0, 0.0, 0.2228], ["Ga", 0.1667, 0.3333, 0.2228], ["Ga", 0.3333, 0.6667, 0.2228], ["Ga", 0.3333, 0.1667, 0.2228], ["Ga", 0.5, 0.5, 0.2228], ["Ga", 0.6667, 0.8333, 0.2228], ["Ga", 0.5, 0.0, 0.2228], ["Ga", 0.6667, 0.3333, 0.2228], ["Ga", 0.8333, 0.6667, 0.2228], ["Ga", 0.8333, 0.1667, 0.2228], ["N", 0.1667, 0.6667, 0.2365], ["N", 0.3333, 1.0, 0.2365], ["N", 0.1667, 0.1667, 0.2365], ["N", 0.3333, 0.5, 0.2365], ["N", 0.5, 0.8333, 0.2365], ["N", 0.5, 0.3333, 0.2365], ["N", 0.6667, 0.6667, 0.2365], ["N", 0.8333, 1.0, 0.2365], ["N", 0.6667, 0.1667, 0.2365], ["N", 0.8333, 0.5, 0.2365], ["N", 0.0, 0.8333, 0.2365], ["N", 1.0, 0.3333, 0.2365], ["H", 0.3333, 1.0, 0.2584], ["H", 0.1667, 0.1667, 0.2584], ["H", 0.3333, 0.5, 0.2584], ["H", 0.5, 0.8333, 0.2584], ["H", 0.6667, 0.6667, 0.2584], ["H", 0.6667, 0.1667, 0.2584], ["H", 0.8333, 0.5, 0.2584], ["H", 0.0, 0.8333, 0.2584], ["H", 1.0, 0.3333, 0.2584], ["O", 0.7131, 0.3076, 0.6949], ["O", 0.5532, 0.8345, 0.7157], ["O", 0.3411, 0.9253, 0.897], ["O", 0.6462, 0.8067, 0.9599], ["B", 0.4052, 0.5097, 0.8539], ["B", 0.0678, 0.9187, 0.9452], ["B", 0.4358, 0.9592, 0.876], ["O", 0.5044, 0.3516, 0.7358], ["Sc", 0.6064, 0.8083, 0.8794], ["Sc", 0.3335, 0.8718, 0.6656], ["B", 0.6212, 0.474, 0.7438], ["O", 0.1927, 0.874, 0.7021], ["B", 0.1521, 0.0055, 0.6488], ["B", 0.9256, 0.3235, 0.8452], ["B", 0.9161, 0.2317, 0.894], ["O", 0.559, 0.3258, 0.8156], ["O", 0.4885, 0.0999, 0.8631], ["Sc", 0.3459, 0.0507, 0.927], ["O", 0.1207, 0.4661, 0.9324], ["O", 0.8085, 0.9022, 0.8067], ["B", 0.8297, 0.1726, 0.8031], ["O", 0.8056, 0.9016, 0.7558], ["O", 0.2895, 0.4135, 0.7621], ["B", 0.7727, 0.3802, 0.7576], ["B", 0.8567, 0.8835, 0.8319], ["Sc", 0.8299, 0.4582, 0.8924], ["Sc", 0.6143, 0.6089, 0.9309], ["O", 0.1218, 0.5029, 0.7874], ["O", 0.0059, 0.5565, 0.9619], ["O", 0.5037, 0.7101, 0.919], ["Sc", 0.5376, 0.1554, 0.7971], ["O", 0.7676, 0.7928, 0.9107], ["O", 0.2309, 0.368, 0.9599], ["B", 0.5837, 0.8248, 0.9351], ["O", 0.057, 0.9135, 0.9165], ["O", 0.0619, 0.6372, 0.7564], ["Sc", 0.735, 0.4771, 0.8356], ["O", 0.5508, 0.181, 0.9113], ["O", 0.6579, 0.2469, 0.7573], ["O", 0.3604, 0.3773, 0.8684], ["Sc", 0.8488, 0.518, 0.664], ["B", 0.091, 0.7363, 0.6938], ["O", 0.1988, 0.0843, 0.7747], ["O", 0.6087, 0.3395, 0.8714], ["Sc", 0.3955, 0.2274, 0.846], ["B", 0.1534, 0.5878, 0.658], ["O", 0.6444, 0.9546, 0.9223], ["B", 0.5953, 0.7481, 0.7033], ["O", 0.818, 0.1272, 0.6408], ["O", 0.8234, 0.1293, 0.9613], ["O", 0.3326, 0.0742, 0.8147], ["O", 0.2298, 0.2135, 0.8177], ["O", 0.3386, 0.2178, 0.9577], ["B", 0.0461, 0.5375, 0.9353], ["O", 0.9799, 0.2888, 0.8679], ["O", 0.8044, 0.8845, 0.858], ["O", 0.1422, 0.4696, 0.6722], ["O", 0.6807, 0.8177, 0.6403], ["O", 0.1728, 0.8842, 0.6425], ["Sc", 0.6354, 0.6286, 0.6612], ["Sc", 0.3892, 0.4584, 0.7291], ["B", 0.0452, 0.7442, 0.7661], ["O", 0.169, 0.0516, 0.6794], ["Sc", 0.8505, 0.9914, 0.9342], ["O", 0.8046, 0.6385, 0.6397], ["O", 0.0144, 0.9876, 0.6403], ["O", 0.4977, 0.6209, 0.694], ["O", 0.8298, 0.6144, 0.8694], ["O", 0.3215, 0.1814, 0.8929], ["O", 0.8621, 0.1083, 0.7812], ["O", 0.5032, 0.0072, 0.6986], ["O", 0.0052, 0.8115, 0.7474], ["B", 0.2774, 0.0663, 0.7553], ["O", 0.8631, 0.4016, 0.8477], ["O", 0.7119, 0.3534, 0.9622], ["B", 0.0322, 0.5165, 0.7715], ["O", 0.496, 0.8892, 0.8659], ["O", 0.9659, 0.8514, 0.8326], ["O", 0.305, 0.617, 0.9629], ["O", 0.6109, 0.5913, 0.7433], ["O", 0.2754, 0.1267, 0.6356], ["B", 0.5984, 0.9614, 0.7032], ["Sc", 0.3521, 0.2896, 0.6619], ["Sc", 0.5122, 0.1704, 0.7264], ["O", 0.8351, 0.631, 0.8079], ["Sc", 0.8161, 0.755, 0.7368], ["O", 0.4827, 0.2403, 0.6834], ["O", 0.7249, 0.0366, 0.6902], ["O", 0.9854, 0.9596, 0.9612], ["Sc", 0.8289, 0.9719, 0.6623], ["O", 0.8233, 0.2685, 0.9055], ["O", 0.2586, 0.0876, 0.7259], ["B", 0.1979, 0.001, 0.7032], ["O", 0.7515, 0.4901, 0.7492], ["O", 0.1706, 0.6848, 0.6817], ["O", 0.6619, 0.4852, 0.684], ["Sc", 0.9128, 0.8063, 0.8834], ["O", 0.2624, 0.3577, 0.6906], ["O", 0.6977, 0.1399, 0.8088], ["B", 0.7343, 0.4776, 0.9502], ["O", 0.8964, 0.4009, 0.7668], ["B", 0.8273, 0.9708, 0.7807], ["B", 0.3524, 0.3158, 0.8953], ["Sc", 0.6775, 0.1541, 0.9388], ["O", 0.288, 0.6825, 0.6419], ["O", 0.9375, 0.1317, 0.9055], ["O", 0.4888, 0.0412, 0.9596], ["Sc", 0.201, 0.3875, 0.8006], ["O", 0.7663, 0.6018, 0.9639], ["O", 0.7172, 0.3316, 0.6393], ["O", 0.0044, 0.5753, 0.9116], ["O", 0.5231, 0.6201, 0.8638], ["O", 0.954, 0.6747, 0.6935], ["B", 0.1943, 0.3857, 0.6688], ["O", 0.0684, 0.788, 0.7946], ["O", 0.3948, 0.0579, 0.7601], ["Sc", 0.6679, 0.1543, 0.6625], ["O", 0.0255, 0.5485, 0.6411], ["O", 0.3862, 0.395, 0.9197], ["O", 0.1892, 0.3208, 0.6427], ["B", 0.6179, 0.3478, 0.6872], ["O", 0.4849, 0.474, 0.9632], ["O", 0.3338, 0.5025, 0.8303], ["O", 0.7363, 0.7944, 0.6957], ["O", 0.1713, 0.9037, 0.9591], ["O", 0.7022, 0.4814, 0.9221], ["O", 0.9438, 0.2708, 0.819], ["B", 0.5552, 0.2098, 0.8829], ["B", 0.9555, 0.7523, 0.8116], ["B", 0.2473, 0.1185, 0.8028], ["O", 0.4826, 0.4671, 0.6396], ["B", 0.2237, 0.4904, 0.9511], ["B", 0.3626, 0.3558, 0.9503], ["O", 0.4957, 0.0019, 0.6405]]}, "structure_after_r2scan": {"lattice_angstrom": [[9.567, 5.524, 0.0], [-9.567, 5.524, 0.0], [0.0, 0.0, 46.632]], "sites_fractional": [["Ga", 0.0031, 0.5065, 0.6022], ["Ga", 0.1656, 0.8388, 0.6025], ["Ga", 0.0012, 0.0011, 0.5997], ["Ga", 0.1682, 0.3344, 0.6034], ["Ga", 0.3292, 0.6713, 0.6032], ["Ga", 0.33, 0.1633, 0.5973], ["Ga", 0.4978, 0.4976, 0.6008], ["Ga", 0.6677, 0.8329, 0.6012], ["Ga", 0.501, 0.0022, 0.601], ["Ga", 0.6736, 0.3352, 0.6017], ["Ga", 0.8321, 0.6662, 0.6011], ["Ga", 0.8339, 0.1655, 0.6016], ["N", 0.1667, 0.6732, 0.5879], ["N", 0.3335, 0.9977, 0.5867], ["N", 0.1646, 0.171, 0.5864], ["N", 0.3313, 0.5039, 0.5893], ["N", 0.4994, 0.8327, 0.5891], ["N", 0.5023, 0.3316, 0.5881], ["N", 0.6644, 0.6647, 0.5875], ["N", 0.8339, 0.9993, 0.5873], ["N", 0.6683, 0.1663, 0.5875], ["N", 0.8369, 0.5024, 0.5874], ["N", 0.999, 0.8328, 0.5876], ["N", 0.0022, 0.3368, 0.5899], ["Ga", 0.1667, 0.6679, 0.5462], ["Ga", 0.3332, 0.9985, 0.5453], ["Ga", 0.1656, 0.1678, 0.5452], ["Ga", 0.3325, 0.5007, 0.5467], ["Ga", 0.4996, 0.8328, 0.5465], ["Ga", 0.5014, 0.3336, 0.5459], ["Ga", 0.6667, 0.6666, 0.5459], ["Ga", 0.8333, 0.9999, 0.5457], ["Ga", 0.6669, 0.1666, 0.5459], ["Ga", 0.8342, 0.5004, 0.5459], ["Ga", 0.0001, 0.8327, 0.5458], ["Ga", 0.0006, 0.334, 0.5468], ["N", 0.0, 0.5, 0.5323], ["N", 0.1667, 0.8333, 0.5323], ["N", 0.0, 0.0, 0.5323], ["N", 0.1667, 0.3333, 0.5323], ["N", 0.3333, 0.6667, 0.5323], ["N", 0.3333, 0.1667, 0.5323], ["N", 0.5, 0.5, 0.5323], ["N", 0.6667, 0.8333, 0.5323], ["N", 0.5, 0.0, 0.5323], ["N", 0.6667, 0.3333, 0.5323], ["N", 0.8333, 0.6667, 0.5323], ["N", 0.8333, 0.1667, 0.5323], ["Ga", 0.0, 0.5, 0.4903], ["Ga", 0.1667, 0.8333, 0.4903], ["Ga", 0.0, 0.0, 0.4903], ["Ga", 0.1667, 0.3333, 0.4903], ["Ga", 0.3333, 0.6667, 0.4903], ["Ga", 0.3333, 0.1667, 0.4903], ["Ga", 0.5, 0.5, 0.4903], ["Ga", 0.6667, 0.8333, 0.4903], ["Ga", 0.5, 0.0, 0.4903], ["Ga", 0.6667, 0.3333, 0.4903], ["Ga", 0.8333, 0.6667, 0.4903], ["Ga", 0.8333, 0.1667, 0.4903], ["N", 0.1667, 0.6667, 0.4766], ["N", 0.3333, 1.0, 0.4766], ["N", 0.1667, 0.1667, 0.4766], ["N", 0.3333, 0.5, 0.4766], ["N", 0.5, 0.8333, 0.4766], ["N", 0.5, 0.3333, 0.4766], ["N", 0.6667, 0.6667, 0.4766], ["N", 0.8333, 1.0, 0.4766], ["N", 0.6667, 0.1667, 0.4766], ["N", 0.8333, 0.5, 0.4766], ["N", 0.0, 0.8333, 0.4766], ["N", 1.0, 0.3333, 0.4766], ["Ga", 0.1667, 0.6667, 0.4346], ["Ga", 0.3333, 1.0, 0.4346], ["Ga", 0.1667, 0.1667, 0.4346], ["Ga", 0.3333, 0.5, 0.4346], ["Ga", 0.5, 0.8333, 0.4346], ["Ga", 0.5, 0.3333, 0.4346], ["Ga", 0.6667, 0.6667, 0.4346], ["Ga", 0.8333, 1.0, 0.4346], ["Ga", 0.6667, 0.1667, 0.4346], ["Ga", 0.8333, 0.5, 0.4346], ["Ga", 0.0, 0.8333, 0.4346], ["Ga", 1.0, 0.3333, 0.4346], ["N", 0.0, 0.5, 0.4209], ["N", 0.1667, 0.8333, 0.4209], ["N", 0.0, 0.0, 0.4209], ["N", 0.1667, 0.3333, 0.4209], ["N", 0.3333, 0.6667, 0.4209], ["N", 0.3333, 0.1667, 0.4209], ["N", 0.5, 0.5, 0.4209], ["N", 0.6667, 0.8333, 0.4209], ["N", 0.5, 0.0, 0.4209], ["N", 0.6667, 0.3333, 0.4209], ["N", 0.8333, 0.6667, 0.4209], ["N", 0.8333, 0.1667, 0.4209], ["Ga", 0.0, 0.5, 0.3789], ["Ga", 0.1667, 0.8333, 0.3789], ["Ga", 0.0, 0.0, 0.3789], ["Ga", 0.1667, 0.3333, 0.3789], ["Ga", 0.3333, 0.6667, 0.3789], ["Ga", 0.3333, 0.1667, 0.3789], ["Ga", 0.5, 0.5, 0.3789], ["Ga", 0.6667, 0.8333, 0.3789], ["Ga", 0.5, 0.0, 0.3789], ["Ga", 0.6667, 0.3333, 0.3789], ["Ga", 0.8333, 0.6667, 0.3789], ["Ga", 0.8333, 0.1667, 0.3789], ["N", 0.1667, 0.6667, 0.3652], ["N", 0.3333, 1.0, 0.3652], ["N", 0.1667, 0.1667, 0.3652], ["N", 0.3333, 0.5, 0.3652], ["N", 0.5, 0.8333, 0.3652], ["N", 0.5, 0.3333, 0.3652], ["N", 0.6667, 0.6667, 0.3652], ["N", 0.8333, 1.0, 0.3652], ["N", 0.6667, 0.1667, 0.3652], ["N", 0.8333, 0.5, 0.3652], ["N", 0.0, 0.8333, 0.3652], ["N", 1.0, 0.3333, 0.3652], ["H", 0.3333, 1.0, 0.3433], ["H", 0.1667, 0.1667, 0.3433], ["H", 0.3333, 0.5, 0.3433], ["H", 0.5, 0.8333, 0.3433], ["H", 0.6667, 0.6667, 0.3433], ["H", 0.6667, 0.1667, 0.3433], ["H", 0.8333, 0.5, 0.3433], ["H", 0.0, 0.8333, 0.3433], ["H", 1.0, 0.3333, 0.3433], ["Ga", 0.0033, 0.5058, 0.9994], ["Ga", 0.1653, 0.8385, 0.998], ["Ga", 0.9979, 0.9936, 0.0015], ["Ga", 0.1728, 0.3339, 0.0008], ["Ga", 0.3303, 0.6609, 0.0011], ["Ga", 0.3361, 0.172, 0.998], ["Ga", 0.5022, 0.5003, 0.0007], ["Ga", 0.663, 0.8334, 0.0011], ["Ga", 0.4961, 0.0026, 0.9984], ["Ga", 0.6726, 0.3338, 0.0016], ["Ga", 0.8269, 0.6569, 0.0009], ["Ga", 0.8362, 0.1638, 0.9996], ["N", 0.1692, 0.6743, 0.0134], ["N", 0.3309, 0.0038, 0.0128], ["N", 0.1657, 0.1639, 0.0132], ["N", 0.3361, 0.498, 0.0156], ["N", 0.4954, 0.8341, 0.0128], ["N", 0.5036, 0.3329, 0.0138], ["N", 0.6649, 0.668, 0.0142], ["N", 0.8336, 0.9971, 0.0143], ["N", 0.6683, 0.164, 0.0135], ["N", 0.837, 0.4981, 0.0155], ["N", 0.9957, 0.8257, 0.0136], ["N", 0.0044, 0.3357, 0.0121], ["Ga", 0.1668, 0.6684, 0.0551], ["Ga", 0.3329, 0.0006, 0.0548], ["Ga", 0.1672, 0.1665, 0.0554], ["Ga", 0.334, 0.4999, 0.0564], ["Ga", 0.499, 0.8339, 0.0551], ["Ga", 0.5002, 0.333, 0.0554], ["Ga", 0.6663, 0.6667, 0.0557], ["Ga", 0.8333, 0.9997, 0.0558], ["Ga", 0.6666, 0.1659, 0.0553], ["Ga", 0.834, 0.4998, 0.0562], ["Ga", 0.9997, 0.8314, 0.0554], ["Ga", 0.0006, 0.3341, 0.0548], ["N", 0.0, 0.5, 0.0694], ["N", 0.1667, 0.8333, 0.0694], ["N", 0.0, 0.0, 0.0694], ["N", 0.1667, 0.3333, 0.0694], ["N", 0.3333, 0.6667, 0.0694], ["N", 0.3333, 0.1667, 0.0694], ["N", 0.5, 0.5, 0.0694], ["N", 0.6667, 0.8333, 0.0694], ["N", 0.5, 0.0, 0.0694], ["N", 0.6667, 0.3333, 0.0694], ["N", 0.8333, 0.6667, 0.0694], ["N", 0.8333, 0.1667, 0.0694], ["Ga", 0.0, 0.5, 0.1114], ["Ga", 0.1667, 0.8333, 0.1114], ["Ga", 0.0, 0.0, 0.1114], ["Ga", 0.1667, 0.3333, 0.1114], ["Ga", 0.3333, 0.6667, 0.1114], ["Ga", 0.3333, 0.1667, 0.1114], ["Ga", 0.5, 0.5, 0.1114], ["Ga", 0.6667, 0.8333, 0.1114], ["Ga", 0.5, 0.0, 0.1114], ["Ga", 0.6667, 0.3333, 0.1114], ["Ga", 0.8333, 0.6667, 0.1114], ["Ga", 0.8333, 0.1667, 0.1114], ["N", 0.1667, 0.6667, 0.1251], ["N", 0.3333, 1.0, 0.1251], ["N", 0.1667, 0.1667, 0.1251], ["N", 0.3333, 0.5, 0.1251], ["N", 0.5, 0.8333, 0.1251], ["N", 0.5, 0.3333, 0.1251], ["N", 0.6667, 0.6667, 0.1251], ["N", 0.8333, 1.0, 0.1251], ["N", 0.6667, 0.1667, 0.1251], ["N", 0.8333, 0.5, 0.1251], ["N", 0.0, 0.8333, 0.1251], ["N", 1.0, 0.3333, 0.1251], ["Ga", 0.1667, 0.6667, 0.1671], ["Ga", 0.3333, 1.0, 0.1671], ["Ga", 0.1667, 0.1667, 0.1671], ["Ga", 0.3333, 0.5, 0.1671], ["Ga", 0.5, 0.8333, 0.1671], ["Ga", 0.5, 0.3333, 0.1671], ["Ga", 0.6667, 0.6667, 0.1671], ["Ga", 0.8333, 1.0, 0.1671], ["Ga", 0.6667, 0.1667, 0.1671], ["Ga", 0.8333, 0.5, 0.1671], ["Ga", 0.0, 0.8333, 0.1671], ["Ga", 1.0, 0.3333, 0.1671], ["N", 0.0, 0.5, 0.1808], ["N", 0.1667, 0.8333, 0.1808], ["N", 0.0, 0.0, 0.1808], ["N", 0.1667, 0.3333, 0.1808], ["N", 0.3333, 0.6667, 0.1808], ["N", 0.3333, 0.1667, 0.1808], ["N", 0.5, 0.5, 0.1808], ["N", 0.6667, 0.8333, 0.1808], ["N", 0.5, 0.0, 0.1808], ["N", 0.6667, 0.3333, 0.1808], ["N", 0.8333, 0.6667, 0.1808], ["N", 0.8333, 0.1667, 0.1808], ["Ga", 0.0, 0.5, 0.2228], ["Ga", 0.1667, 0.8333, 0.2228], ["Ga", 0.0, 0.0, 0.2228], ["Ga", 0.1667, 0.3333, 0.2228], ["Ga", 0.3333, 0.6667, 0.2228], ["Ga", 0.3333, 0.1667, 0.2228], ["Ga", 0.5, 0.5, 0.2228], ["Ga", 0.6667, 0.8333, 0.2228], ["Ga", 0.5, 0.0, 0.2228], ["Ga", 0.6667, 0.3333, 0.2228], ["Ga", 0.8333, 0.6667, 0.2228], ["Ga", 0.8333, 0.1667, 0.2228], ["N", 0.1667, 0.6667, 0.2365], ["N", 0.3333, 1.0, 0.2365], ["N", 0.1667, 0.1667, 0.2365], ["N", 0.3333, 0.5, 0.2365], ["N", 0.5, 0.8333, 0.2365], ["N", 0.5, 0.3333, 0.2365], ["N", 0.6667, 0.6667, 0.2365], ["N", 0.8333, 1.0, 0.2365], ["N", 0.6667, 0.1667, 0.2365], ["N", 0.8333, 0.5, 0.2365], ["N", 0.0, 0.8333, 0.2365], ["N", 1.0, 0.3333, 0.2365], ["H", 0.3333, 1.0, 0.2584], ["H", 0.1667, 0.1667, 0.2584], ["H", 0.3333, 0.5, 0.2584], ["H", 0.5, 0.8333, 0.2584], ["H", 0.6667, 0.6667, 0.2584], ["H", 0.6667, 0.1667, 0.2584], ["H", 0.8333, 0.5, 0.2584], ["H", 0.0, 0.8333, 0.2584], ["H", 1.0, 0.3333, 0.2584], ["O", 0.7167, 0.3127, 0.6951], ["O", 0.5776, 0.8506, 0.7179], ["O", 0.3316, 0.9163, 0.8991], ["O", 0.6555, 0.837, 0.9616], ["B", 0.424, 0.5047, 0.8602], ["B", 0.0581, 0.9115, 0.9456], ["B", 0.4213, 0.9465, 0.8773], ["O", 0.5193, 0.3568, 0.737], ["Sc", 0.5995, 0.8113, 0.8828], ["Sc", 0.3367, 0.8804, 0.6659], ["B", 0.6423, 0.4753, 0.7444], ["O", 0.1967, 0.888, 0.7015], ["B", 0.1569, 0.0154, 0.6483], ["B", 0.8996, 0.2944, 0.8456], ["B", 0.9135, 0.2272, 0.8941], ["O", 0.5479, 0.3096, 0.8154], ["O", 0.476, 0.087, 0.8642], ["Sc", 0.3443, 0.0437, 0.9293], ["O", 0.1151, 0.4586, 0.9321], ["O", 0.7899, 0.8823, 0.8068], ["B", 0.7858, 0.1274, 0.8039], ["O", 0.8378, 0.8935, 0.7566], ["O", 0.3358, 0.4585, 0.7635], ["B", 0.7745, 0.3654, 0.7615], ["B", 0.8366, 0.8663, 0.8324], ["Sc", 0.8248, 0.45, 0.8924], ["Sc", 0.5816, 0.5828, 0.9224], ["O", 0.1077, 0.4564, 0.7971], ["O", 0.0031, 0.5496, 0.9621], ["O", 0.4943, 0.7142, 0.9232], ["Sc", 0.5133, 0.1351, 0.7968], ["O", 0.7503, 0.7805, 0.911], ["O", 0.2236, 0.3603, 0.9606], ["B", 0.5838, 0.8323, 0.937], ["O", 0.0352, 0.8974, 0.9172], ["O", 0.073, 0.6091, 0.7663], ["Sc", 0.7248, 0.4623, 0.8353], ["O", 0.5451, 0.1752, 0.9118], ["O", 0.6566, 0.2347, 0.7584], ["O", 0.3481, 0.362, 0.8693], ["Sc", 0.8524, 0.5224, 0.6649], ["B", 0.0937, 0.7495, 0.6941], ["O", 0.1834, 0.0833, 0.7759], ["O", 0.592, 0.3272, 0.8713], ["Sc", 0.3899, 0.2172, 0.8472], ["B", 0.1579, 0.5968, 0.6586], ["O", 0.6458, 0.9553, 0.9205], ["B", 0.6199, 0.7661, 0.7047], ["O", 0.822, 0.133, 0.6405], ["O", 0.8256, 0.1339, 0.9611], ["O", 0.3133, 0.0638, 0.8155], ["O", 0.2407, 0.2286, 0.8172], ["O", 0.3351, 0.2131, 0.9586], ["B", 0.041, 0.5306, 0.9353], ["O", 0.9762, 0.2886, 0.8683], ["O", 0.7824, 0.8669, 0.8582], ["O", 0.1555, 0.4841, 0.6733], ["O", 0.6881, 0.8257, 0.6406], ["O", 0.1767, 0.8928, 0.6424], ["Sc", 0.6455, 0.6398, 0.6618], ["Sc", 0.4199, 0.478, 0.729], ["B", 0.0559, 0.7203, 0.7724], ["O", 0.1706, 0.0631, 0.6784], ["Sc", 0.8488, 0.9883, 0.9347], ["O", 0.812, 0.6441, 0.6402], ["O", 0.0193, 0.9964, 0.6395], ["O", 0.5183, 0.6381, 0.6959], ["O", 0.8166, 0.6004, 0.8688], ["O", 0.3075, 0.1649, 0.8939], ["O", 0.8264, 0.0776, 0.7803], ["O", 0.5107, 0.0105, 0.6991], ["O", 0.0295, 0.7865, 0.7508], ["B", 0.2571, 0.0672, 0.7549], ["O", 0.8429, 0.3795, 0.8469], ["O", 0.7052, 0.3493, 0.9619], ["B", 0.0271, 0.4841, 0.7806], ["O", 0.4771, 0.8722, 0.867], ["O", 0.9498, 0.8399, 0.8338], ["O", 0.2927, 0.6071, 0.9639], ["O", 0.6437, 0.5981, 0.7421], ["O", 0.2826, 0.1361, 0.6355], ["B", 0.6111, 0.971, 0.7039], ["Sc", 0.3594, 0.2986, 0.662], ["Sc", 0.5179, 0.1723, 0.7275], ["O", 0.8236, 0.6212, 0.8085], ["Sc", 0.8518, 0.7534, 0.7361], ["O", 0.4841, 0.2452, 0.685], ["O", 0.7356, 0.0486, 0.6901], ["O", 0.982, 0.9584, 0.962], ["Sc", 0.8385, 0.9816, 0.6626], ["O", 0.8182, 0.2619, 0.9055], ["O", 0.2258, 0.0884, 0.7268], ["B", 0.1927, 0.0113, 0.7029], ["O", 0.7661, 0.4794, 0.751], ["O", 0.1688, 0.6935, 0.682], ["O", 0.6653, 0.4898, 0.6842], ["Sc", 0.8948, 0.7918, 0.884], ["O", 0.2797, 0.3751, 0.6908], ["O", 0.6499, 0.0887, 0.8076], ["B", 0.7286, 0.4761, 0.9501], ["O", 0.8868, 0.3789, 0.7754], ["B", 0.8209, 0.9519, 0.7807], ["B", 0.3351, 0.2969, 0.8961], ["Sc", 0.6788, 0.1561, 0.9391], ["O", 0.2911, 0.6934, 0.6423], ["O", 0.9369, 0.1286, 0.9056], ["O", 0.4879, 0.036, 0.9599], ["Sc", 0.2612, 0.4194, 0.8029], ["O", 0.7646, 0.5975, 0.9644], ["O", 0.7205, 0.3381, 0.6397], ["O", 0.9966, 0.5679, 0.9118], ["O", 0.5246, 0.596, 0.8783], ["O", 0.9556, 0.6897, 0.695], ["B", 0.207, 0.3996, 0.6695], ["O", 0.0652, 0.7691, 0.8002], ["O", 0.3781, 0.0627, 0.7582], ["Sc", 0.6738, 0.1599, 0.6626], ["O", 0.0282, 0.5503, 0.6418], ["O", 0.3684, 0.3799, 0.9197], ["O", 0.1952, 0.33, 0.6435], ["B", 0.6205, 0.3523, 0.6878], ["O", 0.4792, 0.4714, 0.9615], ["O", 0.3969, 0.5294, 0.8336], ["O", 0.7563, 0.8098, 0.6952], ["O", 0.1658, 0.9006, 0.959], ["O", 0.6981, 0.4771, 0.9217], ["O", 0.8868, 0.2092, 0.823], ["B", 0.5445, 0.1989, 0.8835], ["B", 0.9444, 0.7397, 0.8139], ["B", 0.2399, 0.1206, 0.8033], ["O", 0.4906, 0.478, 0.6402], ["B", 0.2154, 0.4822, 0.9514], ["B", 0.3542, 0.3485, 0.9507], ["O", 0.499, 0.0094, 0.6408]]}, "definitions": "The barrier for holes is the channel's valence edge less the insulator's, and that for electrons is the insulator's conduction edge less the channel's. By our own rule, the glass's valence edge passes over one filled level for every 20 anions, which in oxides usually puts it 0.2 to 0.7 eV under the highest, and with nitrogen can put it further. Its conduction edge passes over up to as many empty levels that are spread over fewer than ten atoms.", "run_times": ["r²SCAN and HSE06 on the channel's crystal (4 atoms): 11 s on 16 vCPUs (Intel Xeon).", "melt, quench and vibrations of the glass with PET-MAD, 6 runs (120 atoms): 2,357 to 3,299 s each on 4 vCPUs (AMD EPYC).", "r²SCAN relaxation of the glass in the DFT code, 6 runs (120 atoms): 150 to 556 s each on 16 vCPUs (AMD EPYC).", "levels of the glass in the DFT code, once with HSE06 and twice with dielectric-dependent PBE0, 6 runs (120 atoms): 279 to 596 s each on 16 vCPUs (AMD EPYC, Intel Xeon).", "melt and quench of the insulator on the channel with PET-MAD, 10 runs (302 atoms): 1,391 to 3,081 s each on 16 vCPUs (AMD EPYC, Intel Xeon).", "r²SCAN relaxation of the stack in the DFT code, 10 runs (392 atoms): 294 to 1,045 s each on 16 vCPUs (AMD EPYC, Intel Xeon)."]}